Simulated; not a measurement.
{"material": "amorphous In₇₂Ga₂₃Zn₅ oxide", "family": "amorphous oxide semiconductors", "design": {"base": "In", "second": "Zn", "second_percent": 5, "third": "Ga", "third_percent": 23, "fourth": null, "fourth_percent": 0}, "nominal_atomic_percent": {"Ga": 9.29, "In": 29.09, "O": 59.6, "Zn": 2.02}, "method": "One cell of this glass, which learned potentials quenched from the melt and DFT then relaxed. One cell's values scatter about the glass's. Springs kept the hot anions from pairing. So fast a quench leaves more disorder than a real glass has, and the composition may really crystallise or unmix. VASP then calculated the cells in r²SCAN+rVV10 at one k-point, without spin. A cell counts as relaxed if no force is over 0.15 eV/Å. A learned potential proposes how the ions follow a strain or a field, and directions in which it slides are pinned. That can leave one cell's modulus a fifth too high. The moduli are Voigt's averages, an upper bound. Neighbours are counted within 1.32 times the cation's usual distance to its three nearest anions, and their means are over the cations. The mean bond length averages each kind of bond's median. The formation energy is from the elements' crystals and molecules, whose runs had their own cutoff and k-meshes, with no correction. The electrons' responses are plain r²SCAN's. The spectrum is of independent electrons on a finer mesh, with the empty bands raised by HSE06's shift. Tauc's line is fitted where α is 30,000 to 200,000 per cm, and no gap is given where it ends well below the cells' lowest transitions. The index is at 633 nm, from ε∞ in a finite field, with that spectrum's dispersion.", "check_against_measurements": {"summary": "Against measurements on dense films and bulk glasses of oxides and oxynitrides, this method's mean error, and its root-mean-square error in a change, were: density 1% low and 5% (45 cases); Young's modulus 18% low and 21% (29 cases); index 1% high and 3% (34 cases); dielectric constant κ 3% low and 37% (76 cases); Tauc gap 13% low and 23% (31 cases, and 1 with no value). Over amorphous materials of all sorts, they were 1% high and 2% for 50 bond lengths, and 1% high and 13% for 53 coordination numbers. No formation energy or thermal conductivity was compared.", "properties": {"density": {"bar": "met", "least_change_taken_as_resolved": "12%"}, "Young's modulus": {"bar": "missed, with an error in a change of 21% (23% among films), against a bar of 11% and 64% for predicting no change", "least_change_taken_as_resolved": "26%"}, "refractive index": {"bar": "missed, with an error in a change of 4.1% among films, against a bar of 3.5% and 19% for predicting no change", "least_change_taken_as_resolved": "7%"}, "dielectric constant κ": {"bar": "missed, with an error in a change of 37% (45% among films), against a bar of 15% and 90% for predicting no change", "least_change_taken_as_resolved": "57%"}, "mean bond length": {"bar": "missed, with an error in a change of 2.7% among films, against a bar of 2% and 22% for predicting no change", "least_change_taken_as_resolved": "4%"}, "mean coordination number": {"bar": "missed, with an error in a change of 13% (15% among films), against a bar of 10% and 69% for predicting no change", "least_change_taken_as_resolved": "17%"}}}, "atoms_in_the_cell": {"Ga": 9, "In": 29, "O": 59, "Zn": 2}, "density_g_per_cm3": 6.392, "youngs_modulus_gpa": 92.36, "mean_coordination": 5.15, "mean_bond_length_angstrom": 2.095, "formation_energy_ev_per_atom": -1.788, "bulk_modulus_gpa": 91.829, "shear_modulus_gpa": 34.66, "failures": [], "structure_from_the_learned_potential": {"cubic_cell_side_angstrom": 10.969, "positions_angstrom": {"Ga": [[8.55, 3.054, 7.185], [3.934, 3.766, 2.581], [2.836, 9.143, 3.239], [5.544, 7.413, 8.035], [1.574, 9.711, 10.413], [2.442, 7.254, 8.478], [6.893, 0.744, 5.963], [7.938, 10.224, 8.855], [6.783, 4.822, 9.322]], "In": [[5.705, 2.016, 8.692], [10.209, 7.875, 7.589], [1.032, 3.003, 10.781], [0.02, 6.345, 10.565], [3.446, 1.116, 0.618], [7.681, 7.697, 10.469], [3.173, 6.332, 1.085], [9.03, 2.854, 10.671], [10.544, 8.022, 2.273], [2.055, 7.043, 5.193], [0.839, 9.866, 5.55], [9.527, 5.451, 4.762], [6.958, 9.1, 2.42], [0.397, 4.51, 7.892], [10.649, 0.627, 8.03], [3.505, 4.451, 9.256], [7.788, 8.636, 5.646], [0.4, 4.763, 2.537], [8.983, 0.696, 3.425], [6.452, 3.434, 4.446], [6.636, 1.571, 1.378], [2.682, 1.338, 8.038], [7.737, 5.368, 1.713], [5.117, 9.95, 10.035], [4.432, 9.774, 6.502], [5.314, 6.581, 3.61], [3.381, 4.262, 6.049], [0.224, 2.297, 5.274], [9.451, 10.253, 0.434]], "O": [[9.611, 1.699, 6.558], [5.739, 8.035, 9.749], [2.948, 10.89, 2.826], [0.018, 0.508, 4.037], [3.86, 8.142, 7.759], [9.546, 6.127, 2.701], [0.514, 9.9, 1.01], [10.412, 4.229, 0.655], [1.212, 8.075, 9.63], [1.036, 6.66, 1.409], [9.307, 0.28, 9.558], [7.197, 5.246, 3.904], [4.596, 2.136, 2.055], [8.427, 8.489, 8.547], [10.3, 6.124, 8.651], [1.003, 8.633, 3.729], [1.405, 0.716, 6.48], [7.025, 0.486, 7.84], [9.013, 9.618, 2.526], [3.887, 6.073, 5.081], [8.886, 1.167, 1.241], [1.54, 1.721, 1.277], [6.151, 5.732, 7.866], [1.501, 3.367, 6.5], [1.422, 4.778, 9.81], [3.292, 10.048, 0.053], [3.5, 6.428, 10.028], [5.479, 1.014, 10.574], [6.867, 7.283, 1.517], [2.506, 5.564, 7.577], [10.219, 3.439, 3.815], [5.817, 10.715, 2.114], [1.237, 7.937, 6.858], [9.328, 7.341, 5.678], [7.917, 5.64, 10.487], [2.89, 2.405, 9.899], [9.573, 4.439, 6.597], [7.198, 1.796, 3.506], [7.37, 9.876, 10.687], [10.192, 9.853, 6.864], [3.725, 7.729, 2.56], [9.657, 7.978, 0.289], [7.455, 3.442, 0.959], [0.754, 5.628, 4.486], [4.351, 0.068, 8.239], [6.95, 2.625, 6.279], [4.358, 3.404, 4.377], [6.325, 8.26, 4.199], [2.994, 9.151, 5.124], [7.995, 10.611, 5.024], [4.913, 5.244, 2.041], [2.38, 4.366, 1.825], [6.228, 8.786, 6.952], [10.611, 2.709, 9.134], [4.084, 2.946, 7.553], [5.368, 3.8, 9.87], [5.165, 0.42, 5.369], [1.32, 0.126, 9.226], [7.767, 3.195, 8.872]], "Zn": [[4.698, 0.587, 3.515], [1.031, 0.303, 2.391]]}}, "structure_relaxed_by_dft": {"cubic_cell_side_angstrom": 10.934, "positions_angstrom": {"Ga": [[8.532, 3.051, 7.162], [3.911, 3.751, 2.552], [2.832, 9.125, 3.215], [5.546, 7.394, 8.01], [1.562, 9.656, 10.384], [2.431, 7.239, 8.443], [6.872, 0.768, 5.941], [7.923, 10.201, 8.824], [6.793, 4.807, 9.304]], "In": [[5.689, 2.022, 8.67], [10.179, 7.842, 7.587], [1.064, 3.026, 10.755], [10.901, 6.298, 10.539], [3.421, 1.076, 0.626], [7.644, 7.682, 10.468], [3.142, 6.317, 1.059], [9.023, 2.789, 10.631], [10.509, 7.995, 2.276], [2.056, 7.01, 5.167], [0.823, 9.82, 5.536], [9.472, 5.435, 4.741], [6.942, 9.09, 2.446], [0.403, 4.498, 7.86], [10.62, 0.626, 8.008], [3.51, 4.448, 9.21], [7.796, 8.645, 5.654], [0.388, 4.73, 2.526], [8.962, 0.747, 3.421], [6.391, 3.438, 4.443], [6.608, 1.562, 1.364], [2.671, 1.351, 8.006], [7.718, 5.327, 1.706], [5.104, 9.921, 9.992], [4.421, 9.755, 6.476], [5.316, 6.585, 3.571], [3.354, 4.245, 6.013], [0.226, 2.287, 5.259], [9.426, 10.215, 0.445]], "O": [[9.567, 1.676, 6.521], [5.711, 7.996, 9.741], [2.937, 10.879, 2.795], [0.021, 0.489, 4.047], [3.855, 8.112, 7.707], [9.515, 6.096, 2.693], [0.517, 9.839, 1.026], [10.366, 4.212, 0.641], [1.159, 8.031, 9.579], [1.025, 6.631, 1.403], [9.278, 0.322, 9.552], [7.177, 5.231, 3.897], [4.58, 2.126, 2.028], [8.409, 8.454, 8.554], [10.226, 6.075, 8.618], [1.003, 8.586, 3.72], [1.405, 0.691, 6.461], [7.006, 0.504, 7.819], [8.995, 9.597, 2.538], [3.886, 6.039, 5.036], [8.882, 1.164, 1.255], [1.503, 1.685, 1.245], [6.169, 5.712, 7.826], [1.513, 3.31, 6.505], [1.431, 4.794, 9.772], [3.287, 9.97, 0.058], [3.497, 6.43, 9.973], [5.46, 1.012, 10.534], [6.84, 7.252, 1.555], [2.477, 5.556, 7.518], [10.164, 3.378, 3.78], [5.781, 10.679, 2.104], [1.223, 7.918, 6.822], [9.304, 7.311, 5.667], [7.931, 5.632, 10.468], [2.903, 2.396, 9.872], [9.57, 4.416, 6.549], [7.158, 1.816, 3.489], [7.344, 9.86, 10.667], [10.12, 9.818, 6.85], [3.719, 7.707, 2.531], [9.62, 7.951, 0.302], [7.437, 3.418, 0.929], [0.76, 5.567, 4.476], [4.332, 0.077, 8.212], [6.913, 2.649, 6.272], [4.296, 3.355, 4.353], [6.307, 8.252, 4.229], [2.993, 9.13, 5.1], [7.97, 10.603, 4.985], [4.889, 5.231, 2.019], [2.35, 4.322, 1.771], [6.239, 8.808, 6.973], [10.616, 2.697, 9.083], [4.085, 2.963, 7.527], [5.361, 3.808, 9.854], [5.136, 0.447, 5.357], [1.322, 0.113, 9.201], [7.762, 3.175, 8.856]], "Zn": [[4.677, 0.619, 3.51], [1.005, 0.303, 2.398]]}}, "run_times": ["melt and quench on the learned potential PET-MAD-S 1.6 (with VASP's single points, to correct its pressure), 6 runs (99 atoms): 3,642 to 5,660 s each on 16 vCPUs (AMD EPYC).", "r²SCAN+rVV10 relaxation in VASP, 6 runs (99 atoms): 1,940 to 4,461 s each on 16 vCPUs (AMD EPYC, Intel Xeon).", "r²SCAN response to a field in VASP, 4 runs (99 atoms): 1,314 to 2,727 s each on 16 vCPUs (AMD EPYC, Intel Xeon).", "r²SCAN response to a field in VASP (again, by damped steps, as the Born charges had missed their sum rule) (99 atoms): 3,176 s on 16 vCPUs (AMD EPYC).", "r²SCAN+rVV10 force constants in VASP, 4 runs (99 atoms): 1,157 to 2,652 s each on 16 vCPUs (AMD EPYC, Intel Xeon).", "r²SCAN+rVV10 elastic constants in VASP, 6 runs (99 atoms): 2,079 to 5,746 s each on 16 vCPUs (AMD EPYC).", "HSE06 levels in VASP, 4 runs (99 atoms): 209 to 390 s each on 16 vCPUs (AMD EPYC, Intel Xeon).", "r²SCAN optical spectrum in VASP, 4 runs (99 atoms): 1,783 to 2,307 s each on 16 vCPUs (AMD EPYC, Intel Xeon)."]}